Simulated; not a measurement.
{"formula": "Ag4Br2Cl2F", "space_group": "C2/m", "property": "plasma frequency and Fermi velocity", "method": {"name": "r²SCAN+rVV10", "program": "Our DFT code and BoltzTraP2 26.3.1", "known_error": "In our tests on 28 metals, its plasma frequencies missed the measured ones by 13% in the median and were mostly too high, most of all in the magnets Fe and FeSn, at 1.7 and 2.6 times the measured."}, "notes": ["BoltzTraP2 interpolated the bands from 2093 irreducible k-points. The sums over the Fermi surface are at 300 K, without spin–orbit coupling. The plasma frequency is Drude's, unscreened. All electrons are taken to have one mean free path λ, which isn't calculated. Correlations that make electrons heavier are left out.", "These are the figures of the magnetic order that is given, and can change much with that order.", "The remaining notes are on the crystal's structure and ground state.", "Without a U, r²SCAN+rVV10 can turn an insulating oxide or halide with moments into a metal.", "r²SCAN+rVV10 can give a metal moments that are too large, or that the real one lacks, and can choose the wrong order."], "caution": "The crystal's structure or ground state is in some doubt; see the notes after the results.", "structure": {"cell": {"a": 12.686, "b": 3.88, "c": 9.179, "beta": 120.9}, "sites": [["Ag", "4i", 0.196, 0, 0.2949], ["Ag", "4i", 0.4116, 0, 0.0748], ["Br", "4i", 0.1942, 0, 0.7918], ["Cl", "4i", 0.4041, 0, 0.6289], ["F", "2a", 0, 0, 0]], "relaxed_in": "r²SCAN+rVV10", "starting_structure": "a calculated one from the Alexandria database"}, "values": {"plasma_frequency_eV": 1.22, "rms_fermi_velocity_1e5_m_per_s": 1.32, "resistivity_times_mean_free_path_1e-16_ohm_m2": 49.6, "lowest_plasma_frequency_eV": 0.81, "highest_plasma_frequency_eV": 1.54, "resistivity_times_mean_free_path_along_best_axis_1e-16_ohm_m2": 36.5, "resistivity_times_mean_free_path_along_worst_axis_1e-16_ohm_m2": 88.3, "spin_polarisation_of_current_percent": -79}, "ground_state": {"method": "r²SCAN+rVV10", "program": "our DFT code", "energy_above_hull_meV_per_atom": 13, "magnetic_order": "ferromagnetic", "kind_of_order_is_decided_in_this_method": false}, "repeats": [{"of": "a sum over the Fermi surface", "report": ["Fermi surface at 300 K, on the structure that our DFT code relaxed, by BoltzTraP2 on VASP's bands in r²SCAN+rVV10 without spin–orbit coupling.", "The plasma frequency is 1.52 eV along b, 1.19 at 3° from a and 0.81 at 3° from the normal to the ab plane, with a root mean square of 1.21. The root-mean-square velocity is 1.32 × 10⁵ m/s.", "With one mean free path for all electrons, the resistivity times that path is 37.4 × 10⁻¹⁶ Ω m² along b, 47.7 at 4° from a and 89.7 at 4° from the normal to the ab plane, with a harmonic mean of 51.0.", "The mean plasma frequency is 0.37 eV for the majority spin and 1.15 eV for the minority spin, which add in squares. In this sum the two have 0.14 and 0.56 states per eV and atom, with root-mean-square velocities of 0.91 and 1.40 × 10⁵ m/s. With one relaxation time, the current's spin polarisation is 81%, in favour of the minority spin.", "Each run chooses its own uniform k-mesh, which here has 3,267 points, so part of any difference from another run may be the mesh's."], "run_times": {"this_calculation": ["BoltzTraP2, band interpolation and Boltzmann transport, 3 runs (9 atoms, 7 bands): from 5 s (111 irreducible k-points) to 8 s (850 irreducible k-points) on 4 vCPUs (Intel Xeon), summing to 20 s."]}}], "notes_on_the_results": {"notes": ["The plasma frequency is 1.54 eV along b, 1.21 at 2° from a and 0.81 at 2° from the normal to the ab plane, with a root mean square of 1.22.", "The resistivity times λ is 36.5 × 10⁻¹⁶ Ω m² along b, 46.1 at 3° from a and 88.3 at 3° from the normal to the ab plane, with a harmonic mean of 49.6.", "The mean plasma frequency is 0.40 eV for the majority spin and 1.16 eV for the minority spin, which add in squares. In these sums the two spins have 0.16 and 0.56 states per eV and atom, with root-mean-square velocities of 0.92 and 1.41 × 10⁵ m/s. With one relaxation time, the current's spin polarisation is 79%, in favour of the minority spin.", "The remaining notes are on the crystal's structure and ground state.", "The crystal's relaxation moved far from the starting structure.", "The magnetic order is undecided, since the lowest states are too close to rank with confidence."]}, "run_times": {"this_property": ["Our DFT code, r²SCAN+rVV10 single point with band energies, 11 runs (9 atoms, 525 k-points, spin-polarised): from 20 s (bands at 320 k-points) to 60 s (bands at 314 k-points) on 16 vCPUs, summing to 7.8 min.", "BoltzTraP2, band interpolation and Boltzmann transport, 4 runs (9 atoms, 7 bands): from 3 s (111 irreducible k-points) to 17 s (2,093 irreducible k-points) on 4 vCPUs (Intel Xeon), summing to 28 s.", "Together these used 2.1 vCPU-hours."]}}